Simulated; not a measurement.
{"formula": "Ag3Mn3TiS8", "space_group": "R-3m", "property": "lattice thermal conductivity", "of": {"temperature_K": 600}, "method": {"name": "the phonons' Boltzmann equation with three-phonon, four-phonon and isotope scattering but none by electrons or spins, and wave-like tunnelling between branches, on forces from r²SCAN", "program": "The DFT code, phono3py 4.13 and FourPhonon 1.3, with our own scripts for the force constants", "known_error": "In our tests near 300 K, some in PBEsol, crystals that were too anharmonic for this method or had imaginary modes came out at 0.3 to 4 times the measured value."}, "notes": ["The crystal is taken as perfectly ordered, and any mixing of its elements on one kind of site, as in a solid solution, would usually lower the conductivity, and greatly if their masses differ widely.", "An element's sites are numbered in the order in which the structure lists them.", "The supercells' electrons are smeared by 0.2 eV, which weakens any anomaly that comes from the Fermi surface.", "Wavevectors q are in the reciprocal axes of the conventional cell.", "The remaining notes are on the crystal's structure and ground state.", "Without a U, r²SCAN can turn an insulating sulfide or selenide with moments into a metal, as r²SCAN did GaV₄S₈ in our tests, though most such metals had no gap in HSE06 either.", "r²SCAN can give a metal moments that are too large, or that the real one lacks, and can choose the wrong order."], "caution": "Some of these results are doubtful; see the notes after them.", "values": {"conductivity_W_per_m_K": null}, "structure": {"cell": {"a": 7.093, "c": 19.056}, "sites": [["Ag", "9d", 0.5, 0, 0.5], ["Mn", "9e", 0.5, 0, 0], ["Ti", "3a", 0, 0, 0], ["S", "6c", 0, 0, 0.2575], ["S", "18h", 0.1668, 0.8332, 0.5957]], "relaxed_in": "r²SCAN", "starting_structure": "a calculated one from the Alexandria database"}, "ground_state": {"method": "r²SCAN", "program": "dft", "energy_above_hull_meV_per_atom": 23, "magnetic_order": "ferromagnetic"}, "notes_on_the_results": {"notes": ["The conductivity isn't settled, since in displacements as large as thermal motion's at 600 K the cubic forces are 34.2% of the harmonic ones, and we trust force constants of the lattice at rest only up to 30%. The fitted force constants give no imaginary phonon.", "Its phonons' widths are on average 28.5% of their frequencies, counting none as over 100%, where we trust this perturbation theory only up to 8%. The solution itself came to 0.67 W/(m K), as a mean over directions. That and the figures below may be far off, and count as no values. In our tests, crystals that were too anharmonic mostly came out at 0.4 to 0.9 times their measured conductivities, but CuI at 4 times. The force constants were fitted to the forces in 84 randomly displaced supercells, without the long-range forces of Born charges, which need a gap.", "By direction, the solution came to 0.76 W/(m K) in the plane of a and b, and 0.49 along c.", "The forces are those of the ferromagnetic state that was calculated, at 0 K. Heat that the spins carry is left out, and so is their scattering of phonons. That scattering would lower the lattice's part, above all where the spins are disordered. In r²SCAN the crystal has no gap, or one of under 0.1 eV. Heat that electrons carry, which is most of a good metal's, is left out, and so is their scattering of phonons. In our test, InAs, InSb and black phosphorus, whose calculated gaps are under 0.1 eV, came within 13% of their measured conductivities. Cu, TiC and θ-TaN came within 15% of the lattice's part in published calculations that have that scattering, but W was 4 times as high. Al was about 2 to 3.5 times as high as published even without it. TiN, HfN, TaC and NbC, which were checked for their high values, were 4 to 9 times as high as published lattice parts.", "The heat capacity is 2.21 MJ/(m³ K). In displacements as large as classical thermal motion's, the cubic forces are 34% of the harmonic ones. The strongest bonds set that figure, which says little of a loosely held atom. Over all the modes, most of which carry little heat, the phonons' widths are on average 28.5% of their frequencies. Four-phonon collisions make 29% of the scattering of those that carry the heat.", "Half of the heat is carried by phonons below 76 cm⁻¹, and nine tenths below 216, in a spectrum that reaches 309. Half is carried by free paths of over 0.36 nm, in modes that hold 5.2% of the heat capacity. Half is carried by phonons that are faster than 2.0 km/s, and half by those that live longer than 0.26 ps. These medians follow whichever modes still carry the heat, so more scattering can raise them.", "By frequency, in steps of 25 cm⁻¹ from zero, the shares of the heat are 15, 27, 8, 6, 4, 7, 10, 10, 7 and 3%, with 5% above 250. By branch, counted from the lowest at each wavevector, the first 6 carry 11, 18, 11, 3, 1 and 3%, and the other 39 together 54%.", "These are the 8 modes with the largest shares of the heat on this mesh of 441 wavevectors, each with its number of equivalent wavevectors, its frequency, speed and lifetime, and their joint share: branch 2 at q = (1/7, 0, 0), ×6, 20 cm⁻¹, 2.6 km/s, 4.3 ps, 5.9%; branch 3 at q = (1/7, 0, 0), ×6, 36 cm⁻¹, 3.6 km/s, 1.5 ps, 4.0%; branch 3 at q = (0, 0, 1/3), ×2, 26 cm⁻¹, 4.4 km/s, 3.6 ps, 3.6%; branch 2 at q = (0, 1/7, 1/3), ×6, 19 cm⁻¹, 2.4 km/s, 3.0 ps, 2.8%; branch 3 at q = (1/7, 0, 1/3), ×6, 38 cm⁻¹, 3.3 km/s, 1.1 ps, 2.1%; branch 1 at q = (0, 1/7, 1/3), ×6, 18 cm⁻¹, 2.3 km/s, 2.3 ps, 2.1%; branch 2 at q = (1/7, 0, 1/3), ×6, 25 cm⁻¹, 2.5 km/s, 1.7 ps, 1.8%; branch 1 at q = (1/7, 0, 0), ×6, 11 cm⁻¹, 1.9 km/s, 1.8 ps, 1.4%. The modes nearest Γ also stand for the longer waves that the mesh misses, so their shares, and those of the lowest frequencies, depend on the mesh. The four-phonon rates are sampled at random, so the lifetime and share of a mode that is scattered mostly that way can be far off.", "It would be 13% higher without four-phonon scattering, the same with one isotope of each element, and the same by relaxation times, which treat every collision as resisting the flow. Tunnelling between modes gives 71% of it, or 0.47 W/(m K), which is left out of the shares of the heat above. Our own correction for the longest sound waves, which phono3py's mesh samples poorly, gives 3% of the conductivity. In grains of 100 nm, whose walls scatter every phonon, it is 0.66 W/(m K), or 99% as much. That includes 0.47 W/(m K) of tunnelling, which was calculated again with the walls' scattering added to the modes' widths. Of the heat in those grains, tunnelling aside, half is carried below 81 cm⁻¹ and nine tenths below 216, and the lowest three branches carry 38%. With tunnelling, the conductivity within such a grain is 0.75 W/(m K) along a, 0.75 along b and 0.48 along c. Tunnelling isn't calculated again for the mean values without four-phonon scattering and with one isotope of each element, but is held at 0.47 W/(m K).", "By the fitted force constants, the lowest optical mode at Γ is 40 cm⁻¹, moving the atoms mostly perpendicular to c, with 96% of its kinetic energy on Ag; and the lowest mode of the waves that double the cell, at q = (0, 0, 3/2), is 27 cm⁻¹, moving the atoms mostly perpendicular to c, with 52% of its kinetic energy on S (41% on S2 and 11% on S1), 29% on Mn and 19% on Ti. Under 40 cm⁻¹ the fit can be off by tens of cm⁻¹, and can hide a weak instability. A mode can be low because its atoms are heavy, so these shares needn't show which atom is held most loosely.", "At 600 K its phonons are strongly damped. Heat then also shifts their frequencies, which is left out, and can change the value by a third or more.", "A separate calculation of its harmonic spectrum, by frozen waves, found no imaginary mode at its own wavevectors."]}, "run_times": {"this_property": ["Drawing of randomly displaced supercells: 1 s on 4 vCPUs (AMD EPYC).", "r²SCAN single point, 88 runs (spin-polarised): from 41 s (60 atoms, 16 k-points) to 6.7 min (75 atoms, 40 k-points) on 16 vCPUs, summing to 3.1 h.", "phono3py and FourPhonon, phonon Boltzmann transport with three-phonon scattering and randomly sampled four-phonon processes, after a fit of force constants to given forces (15 atoms, 441 three-phonon q-points): 5.2 min on 16 vCPUs (AMD EPYC).", "Together these used 51 vCPU-hours."]}}